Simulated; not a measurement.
{"formula": "SrSbF", "space_group": "P2_1/m", "property": "band gap", "method": {"name": "HSE06, without phonons or spin–orbit coupling, but for the values that name the coupling", "program": "dft", "known_error": "In our tests HSE06 closed several narrow gaps, of up to 0.3 eV, and an optical one of 0.75 eV. A zero can also be false where the real crystal has a lower symmetry."}, "notes": ["The calculation keeps the crystal's symmetry, so it could miss a gap that needs orbitals or charges to order, or atoms to pair."], "values": {"band_gap_eV": 0.0, "band_gap_with_spin_orbit_eV": 0.0}, "structure": {"cell": {"a": 4.359, "b": 4.393, "c": 7.833, "beta": 91.63}, "sites": [["Sr", "2e", 0.2426, 0.25, 0.3371], ["Sb", "2e", 0.7274, 0.25, 0.9999], ["F", "2e", 0.7514, 0.25, 0.5005]], "relaxed_in": "r²SCAN+rVV10", "starting_structure": "a calculated one from the Alexandria database"}, "ground_state": {"method": "r²SCAN+rVV10", "program": "dft", "energy_above_hull_meV_per_atom": 75, "band_gap_eV": 0.0, "band_gap_with_spin_orbit_eV": 0.0, "magnetic_order": "none"}, "notes_on_the_results": {"notes": ["When HSE06 is made self-consistent with spin–orbit coupling, there is still no gap."]}, "run_times": {"this_property": ["HSE06 single point with band energies (6 atoms, 96 k-points, bands at 5 k-points): 19 s on 16 vCPUs (AMD EPYC).", "r²SCAN+SOC single point with band energies (6 atoms, 180 k-points, with a search for the band edges over many further k-points): 12 s on 16 vCPUs (AMD EPYC).", "HSE06+SOC single point with band energies (6 atoms, 96 k-points, bands at 1 k-point): 82 s on 16 vCPUs (AMD EPYC).", "r²SCAN single point, 2 runs (6 atoms): 7 s (64 k-points) and 20 s (576 k-points) on 4 vCPUs (AMD EPYC).", "r²SCAN single point with band energies (6 atoms, 300 k-points, bands at 393 k-points): 8 s on 16 vCPUs (AMD EPYC).", "Together these used 34 vCPU-minutes."]}}